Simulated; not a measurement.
{"step": "CH3OH* → CH3O* + H*", "covered_by": "Cl*, 6 in the cell, or 5.3 a nm²", "face": "Mo(110)", "about": "Part of a network of reactions for the thermal atomic layer deposition of Mo on itself. The slab was cut from the crystal at rev-vdW-DF2's lattice (a = 3.149 Å), and is 6.7 Å thick, with its lowest 50% of atoms held. In rev-vdW-DF2's tests of this slab with Cl, CO and an adatom, a finer k-mesh than the energies' moved an energy of adsorption by up to 0.03 eV (1.5%), a wider cell (where the site was the same) by 0.02 eV (0.8%), and more held layers by 0.02 eV (0.9%), where the percentages are of those energies' mean size. ", "method": "Plane-wave PAW DFT in our DFT code. rev-vdW-DF2 made the structures and vibrations, from starts that learned potentials proposed, and r²SCAN+rVV10, optB88-vdW and RPBE are single points on those structures. optB88-vdW is close kin to rev-vdW-DF2, so their agreement shows little. RPBE has no dispersion, so it binds large fragments too weakly, to the slab and to each other. A star marks what is adsorbed. Energies are electronic, with no zero-point energy unless they say so. PET-MAD ran with D3 dispersion. The slab is Mo64, with its lowest 32 atoms held, in a cell of 1.12 nm² by 25 Å, with a dipole correction. Its k-mesh is 2×2 shifted for structures and 3×3 for energies, which are extrapolated from a Gaussian smearing of 0.2 eV. Each energy had a search for lower electronic states. rev-vdW-DF2's also tested for a magnet, and the other methods have spin only where it found one. In a bond or a structure the slab's atoms are marked (s) and the layer's (l), and z is from the slab's highest atom under the layer alone. Atoms count as bonded within 1.22 times the sum of their covalent radii plus 0.1 Å, and hollows of different stacking aren't told apart. Wavenumbers are with the slab held still, so by the reduced mass the stretch of a bond to one of its atoms is too low, by up to about half where that atom is much the lighter. The layer is held still too, so the stretch of a heavy atom's bond to one of its light atoms can be several times too low. The layer's copies are spectators, and whatever the equation names is added to them. Every structure has that same count, which stay whole on the slab but are arranged anew, and its energy is taken against the layer alone, as its own search arranged it, which needn't be the lowest way. What is added can squeeze the spectators into the rest of a small cell, which can cost more than on a wide face at this coverage. Only a metal atom that is added, bare or in a complex, may bond to spectators, and not if one of its ligands is their like. Any other bond to one counts as another species, and so as another step. Whether such a layer would form, or last at a process's temperature, isn't tested here. Each reactant and product is at its lowest found, in a cell of its own with the whole layer.", "the_layer_alone_in_rev-vdW-DF2": {"copies_by_their_bonds": {"Cl to 3 Mo": 6}}, "search": "The learned potential PET-MAD began 18 scans and 40 guesses with the bonds half made, tried tops in 96 further arrangements of the spectators, and refined the lowest. DFT tried 3 of its lowest paths, and a lower one may exist. Moves between sites, of the spectators too, are taken to be faster than the step.", "known_errors": ["Against 15 barriers of small molecules on Ru, Rh, Ir and NiAl, derived from measurements (three are those of functionals that match molecular beams, one of them RPBE), the mean absolute error was 0.41 eV (46% of the mean size) in rev-vdW-DF2, 0.50 (55%) in r²SCAN+rVV10, 0.35 (39%) in optB88-vdW and 0.16 (18%) in RPBE. On average rev-vdW-DF2 put the 7 from the gas 0.56 eV (77%) too low, the 5 splittings on the surface 0.29 eV (31%) too low and the 3 recombinations 0.28 eV (22%) too high. In rev-vdW-DF2, 29 differences between them of over 0.2 eV (0.87 on average) were 58% off, and 86% had the right sign. So rev-vdW-DF2 missed our pass mark (0.2 eV and 25%, with differences under 50% off and 85% right in sign). RPBE met it. Trends between faces are barely tested. No measured case had a halogen, a precursor or a large ligand, or was on Mo or a silicide.", "That check is of clean faces. Among spectators only two values were checked, water's binding among O on Ru and CO's barrier to burning among O on Rh (with 0.44 of a layer, against the measured 0.5), and the mean absolute error was 0.18 eV (20% of the mean size) in rev-vdW-DF2, 0.33 (37%) in r²SCAN+rVV10, 0.18 (21%) in optB88-vdW and 0.27 (30%) in RPBE. These are too few for a pass.", "A lower arrangement may exist. A fragment that is no step's reactant has seldom had such a start.", "Of 161 random states and tops on covered faces, a search twice as long from another seed found one lower by over 0.1 eV for 29 (18%), by 1.12 eV at most, and only a higher one for 25. It found one for 1 of the 2 that had none.", "In 14 random cases with no spin in the narrower cells, VASP's r²SCAN+rVV10 gave the saddles' heights over their two ends within 0.008 eV of this program's on average (1.0% of their mean size), and 0.04 eV at worst."], "outcome": "The top is a saddle that was converged on DFT's forces, with a negative curvature along its mode. DFT relaxations from its two sides gave the structures before and after it. Those could stop at 0.05 eV/Å, so either may be a shelf and no true minimum.", "top_above_the_reactants_eV": {"covered": {"rev-vdW-DF2": 0.48, "r²SCAN+rVV10": 0.49, "optB88-vdW": 0.55, "RPBE": 0.68, "range": "0.20 eV, 36% of their mean size (0.07 eV without RPBE)"}, "clean": {"rev-vdW-DF2": 0.25, "r²SCAN+rVV10": 0.25, "optB88-vdW": 0.28, "RPBE": 0.41}}, "top_above_the_free_molecule_eV": {"covered": {"rev-vdW-DF2": -0.19, "r²SCAN+rVV10": -0.3, "optB88-vdW": -0.2, "RPBE": 0.72, "range": "1.02 eV, 289% of their mean size (0.11 eV without RPBE)", "signs": "differ, but only by RPBE's"}, "clean": {"rev-vdW-DF2": -0.6, "r²SCAN+rVV10": -0.72, "optB88-vdW": -0.59, "RPBE": 0.13}}, "top_above_the_products_eV": {"covered": {"rev-vdW-DF2": 1.69, "r²SCAN+rVV10": 1.87, "optB88-vdW": 1.7, "RPBE": 1.55, "range": "0.32 eV, 19% of their mean size (0.18 eV without RPBE)"}, "clean": {"rev-vdW-DF2": 1.82, "r²SCAN+rVV10": 1.94, "optB88-vdW": 1.86, "RPBE": 1.7}}, "reaction_energy_eV": {"covered": {"rev-vdW-DF2": -1.2, "r²SCAN+rVV10": -1.38, "optB88-vdW": -1.15, "RPBE": -0.88, "range": "0.50 eV, 43% of their mean size (0.23 eV without RPBE)", "signs": "agree"}, "clean": {"rev-vdW-DF2": -1.57, "r²SCAN+rVV10": -1.69, "optB88-vdW": -1.58, "RPBE": -1.29}}, "rise_of_the_top_from_the_clean_face_eV": {"rev-vdW-DF2": 0.41, "r²SCAN+rVV10": 0.42, "optB88-vdW": 0.39, "RPBE": 0.59, "range": "0.20 eV, 44% of their mean size (0.03 eV without RPBE)", "signs": "agree"}, "rates": {"about": "By transition-state theory, at kT/h over the highest in free energy of the top and the two sides, with no tunnelling, diffusion or count of equivalent paths. Where two fragments meet, a constant is per site, and is to be multiplied by both coverages. The adsorbate's atoms vibrate harmonically on a rigid slab, with imaginary modes and those under 50 cm⁻¹ raised to that, which understates the entropy of what is loosely bound. They leave out the layer's own vibrations and the entropy of its arrangements.", "°C": [200, 300, 400], "forward": {"rev-vdW-DF2_zero_point_change_to_the_top_eV": -0.19, "rev-vdW-DF2_prefactor_over_the_top_at_300_°C_per_s": "8.6e+12", "log10_rate_constant_per_s": {"rev-vdW-DF2": [9.8, 10.4, 10.8], "r²SCAN+rVV10": [9.7, 10.3, 10.8], "optB88-vdW": [9.1, 9.8, 10.3], "RPBE": [7.7, 8.7, 9.4], "range": [2.1, 1.7, 1.4], "range_without_RPBE": [0.7, 0.6, 0.5]}}, "backward": {"rev-vdW-DF2_zero_point_change_to_the_top_eV": -0.09, "rev-vdW-DF2_prefactor_over_the_top_at_300_°C_per_s": "7.4e+13", "log10_rate_constant_per_s": {"rev-vdW-DF2": [-3.3, -0.2, 2.0], "r²SCAN+rVV10": [-5.2, -1.8, 0.6], "optB88-vdW": [-3.4, -0.3, 1.9], "RPBE": [-1.9, 1.0, 3.0], "range": [3.3, 2.8, 2.4], "range_without_RPBE": [1.9, 1.6, 1.4]}}, "from_the_gas": {"about": "Of an ideal gas that is trapped at every collision, and then either leaves or takes this step, on 15 sites a nm². It assumes a free way to where the path begins, which may be a ready hole in the layer, so the real chance may be orders of magnitude lower.", "collisions_per_site_and_s_at_10_Pa": [14000.0, 13000.0, 12000.0], "log10_chance_per_collision_if_the_way_in_is_free": {"rev-vdW-DF2": [-0.7, -1.1, -1.4], "r²SCAN+rVV10": [-0.1, -0.4, -0.6], "optB88-vdW": [-0.6, -1.0, -1.3], "RPBE": [-10.3, -9.1, -8.2], "range": [10.2, 8.7, 7.6], "range_without_RPBE": [0.6, 0.7, 0.8]}}}, "in_rev-vdW-DF2": {"apart": {"CH3OH*": "O to 1 Mo", "CH3O*": "O to 3 Mo", "H*": "H to 3 Mo"}, "along_the_path": {"before": {"eV_against_the_top_on_the_structures_mesh": -0.45, "parting_O5–H6_Å": 0.99, "bonded": "O to 1 Mo"}, "top": {"eV_against_the_top_on_the_structures_mesh": 0.0, "parting_O5–H6_Å": 1.2, "bonded": "O to 1 Mo"}, "after": {"eV_against_the_top_on_the_structures_mesh": -1.56, "parting_O5–H6_Å": 2.96, "bonded": "O to 3 Mo; H to 3 Mo"}}, "at_the_top": {"bonds_to_the_slab_Å": {"O5–Mo(s)": [2.15]}, "own_bonds_Å": {"C1–H2": 1.1, "C1–H3": 1.1, "C1–H4": 1.1, "C1–O5": 1.45, "O5–H6": 1.2}, "bader_charge_e": -0.35, "bader_charges_e": {"C1": 0.44, "H2": 0.03, "H3": 0.04, "H4": 0.04, "O5": -1.09, "H6": 0.2}, "work_function_eV": {"the_layer_alone": 4.61, "with_it": 4.24}, "wavenumbers_cm-1": "1089i 71 109 153 216 232 363 750 935 1107 1113 1281 1404 1421 1440 2941 3026 3030", "to_the_nearest_spectators_Å": ["O5–Cl(l) 3.08", "O5–Cl(l) 3.10", "H6–Cl(l) 3.63"], "structure_Å": "C1 0.00 0.00 3.08; H2 0.79 -0.50 3.66; H3 0.01 1.08 3.29; H4 -0.98 -0.43 3.33; O5 0.26 -0.21 1.67; H6 1.17 -0.92 1.37; Mo(s) -0.81 0.48 -0.07; Cl(l) 2.22 2.16 1.85; Cl(l) -1.28 -2.89 1.88; Cl(l) 4.05 -3.08 1.85"}}, "doubts": ["The barrier to getting through the layer from the gas has no estimate here, and may be what limits this step."], "run_times": ["a search for a fragment's layers with the learned potential PET-MAD (80 atoms): 1,005 s on 16 vCPUs (AMD EPYC).", "anneals by molecular dynamics, and relaxations with a learned potential, and not DFT (70 atoms): 75 s on one shared H100.", "relaxations with a learned potential, and not DFT (70 atoms): 1 s on one shared H100.", "rev-vdW-DF2 relaxation of a slab in our DFT code, 5 runs (70 atoms): 36 to 58 s each on 16 vCPUs (AMD EPYC, Intel Xeon).", "rev-vdW-DF2 single point on a slab in our DFT code, with a search for lower electronic states, 4 runs (70 to 76 atoms): 19 to 239 s each on 16 vCPUs (AMD EPYC).", "a search for a fragment's poses with the learned potential PET-MAD (70 atoms): 112 s on 16 vCPUs (AMD EPYC).", "a search for a step's saddles with the learned potential PET-MAD, 2 runs (70 to 76 atoms): 804 to 862 s each on 16 vCPUs (AMD EPYC, Intel Xeon).", "a search for a fragment's poses among spectators with the learned potential PET-MAD (76 atoms): 343 s on 16 vCPUs (Intel Xeon).", "rev-vdW-DF2 search for a saddle and its ends in our DFT code, with the learned potential PET-MAD choosing the steps (76 atoms): 812 s on 16 vCPUs (AMD EPYC).", "r²SCAN+rVV10 single point on a slab in our DFT code, with a search for lower electronic states, 2 runs (70 to 76 atoms): 121 to 225 s each on 16 vCPUs (AMD EPYC).", "optB88-vdW single point on a slab in our DFT code, with a search for lower electronic states, 2 runs (70 to 76 atoms): 42 to 126 s each on 16 vCPUs (AMD EPYC).", "RPBE single point on a slab in our DFT code, with a search for lower electronic states, 2 runs (70 to 76 atoms): 31 to 184 s each on 16 vCPUs (AMD EPYC, Intel Xeon).", "rev-vdW-DF2 force constants of an adsorbate by finite differences in our DFT code (76 atoms): 903 s on 16 vCPUs (Intel Xeon)."]}